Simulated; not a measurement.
{"series": "Guests put into the same voids of amorphous W₃₉Si₂₃N₃₈, in which only the guest changes", "guest": "Zn", "host": "amorphous W₃₉Si₂₃N₃₈", "what": "One extra Zn atom, put in turn into each cell's roomiest void and the roomiest that lies 4.5 Å or more from that, and the lowest way that was found out of the place in which it comes to rest. That can be the site of a host atom, which it has pushed away. These are single hops, often uphill or with neighbours moving too, and not a path across the film.", "method": "Plane-wave PAW DFT in our DFT code, in neutral cells at the host's own lattice, with a Gaussian smearing of 0.1 eV and no vibrational terms. r²SCAN relaxed the atoms to about 0.025 eV/Å, and ran climbing-image elastic bands to 0.06, at the one k-point (¼, ¼, ¼) and without the program's default test that a top has only one unstable direction. Its energies are single points with a search for lower electronic states, on a shifted 2×2×2 mesh, with a smooth cutoff centred on 510 eV, and are extrapolated to no smearing. PBEsol and RPBE have the same structures, scaled to the host's volume in that functional, with no relaxation or search of their own, so a very low barrier can come out negative. They start from r²SCAN's state, or for a foreign guest from V to Ni afresh, with a moment on it.", "search": "The learned potential PET-MAD-S 1.6 let the guest fall, up to six times, to any lower state that it found within 2 Å or behind a barrier under 0.3 eV. It then pulled it in up to 16 directions until it rested in a well 2 Å or more away, and relaxed up to six of those paths. r²SCAN ran up to four of the lowest. From r²SCAN's start, another learned potential then made bands to up to 32 points around the guest, and r²SCAN ran up to three of the lowest. Where r²SCAN met a lower start, both searches proposed again from there, for up to six rounds in all. r²SCAN's lowest band from the last start that moves the guest 1.8 Å or more is given, with any that ends in a well preferred. In 2 of the voids a like guest's result pointed to a much lower path or site, so its path, or its whole structure with this guest in its place, was tried too, with more rounds from any lower start. ", "definitions": "The solution energy is the cell's with the guest, less the host's and that of an atom of the guest's element. Where the host relaxed to a lower state once the guest was taken out, that state is the reference (host_settled_by_eV). The barrier is the path's top over its start, and the top over the element is the sum of those two. Any settling of the glass along the path counts in its top and end. Where the guest's resting place includes the chief moves of a still lower state, which the same cell reached once a guest was taken out in another run, that one is the reference (host_settled_in_another_run_by_eV). An element's reference is its crystal, relaxed in each functional: hexagonal close-packed Zn. A rate is (kT/h) exp(−barrier/kT), with that prefactor assumed, for a guest that is already at the start. It ignores the hop back, and so is no rate of diffusion. Neighbours lie within 0.45 Å of the sum of the two covalent radii. Charges and volumes are Bader's, and are null where the program warned of unstable basins at or beside the guest, and for Be, whose charges proved erratic. Moments are Hirshfeld's, and in a host that is otherwise no magnet a small one on the cell alone may be an artefact. atoms_near lists those within 3.6 Å of the guest, by their x, y and z from it in Å. band is at the one k-point, and gives each image's distance of the guest from its start in Å, and its energy in eV. Of the other bands, an unfinished one was usually stopped as too high, so its top is no saddle, and one to no well ends under 0.05 eV below its top. band's_warnings are the program's own codes. estimated_change_at_a_relaxed_volume_eV comes from the pressures and the bulk modulus, and isn't included in any value.", "lab_check": "This missed its check. It rests on three loose measurements of Cu's activation energy, with a mark of 25% on average. The last probably includes the energy of solution, and our mean top over the element is 58% under it. We found no value that we could use for amorphous Ta–N, Ta–Si–N, Ti–Si–N, W–N or a carbide. In 32 scored cases in metallic glasses the same barrier was on average 53% off, and too low in all. So these single hops' barriers and rates shouldn't be taken for those of long-range diffusion. No solution energy was checked.", "known_errors": "Sites differ, so in nitrides and carbides a case's mean solution energy has a standard error of about 0.24 eV (34% of its typical size), and its mean barrier one of 0.23 eV (18%). In other hosts those are 0.16 eV (26%) and 0.18 eV (16%). A missed path leaves a barrier too high, and a missed site leaves a solution energy too high and usually its barrier too low. A settling of the glass that no run exposed counts as binding, and leaves a solution energy too low. The later rounds of the search lowered the first round's top by over 0.1 eV in 161 of 791 voids. In 5% of hops the motion across the top is chiefly the host's, so the barrier of the guest's own step may differ. In 15 cases, a search twice as hard from another seed moved 90 solution energies by a mean of 0.24 eV (31% of their mean size): 22 down and 14 up by over 0.1 eV, and at worst by 2.0. It moved 88 barriers by a mean of 0.29 eV (22% of their mean size): 22 down and 24 up by over 0.1 eV, and at worst by 2.5. It moved those 15 cases' mean barriers by a mean of 0.16 eV (12% of their mean size). Going from the one k-point to the mesh moved 1309 barriers of voids and vacancies by a mean of 0.05 eV (5% of their mean size), and a 3×3×3 mesh then moved 16 voids' barriers by a mean of 0.02 eV (1% of their mean size). VASP's r²SCAN, on the same structures, differed from 23 barriers by a mean of 0.005 eV (0.5% of their mean size). The test of a top's order left 13 voids' barriers unchanged, 12 of them in metallic glasses. Three more, in trial cells of nitrides, gave no comparison, as the repeat found a lower start. No larger cell was tried.", "the_host": {"cells": "3 periodic cells with no surface, chosen from four or five for a low energy and no strong Bragg peak, though so small a cell can be partly ordered or demixed. Learned potentials quenched them from the melt (NEP89, under 1 GPa, at about 7 and 30 K/ps), with springs to keep hot anions from pairing. The learned PET-MAD-S 1.6 annealed each briefly and kept whichever of 330 or more local disturbances, swaps of unlike atoms among them, lowered it, and r²SCAN relaxed it to about zero stress. Such a glass can still settle further, and a deposited film can be more porous, less pure or crystalline.", "atoms_in_a_cell": {"N": 43, "Si": 26, "W": 43}, "in_r²SCAN_without_spin": {"density_g_cm3": 10.99, "one_cell's_rough_bulk_modulus_GPa": 190, "states_at_the_Fermi_level_per_eV_and_atom": 0.27, "mean_Bader_charges_e": {"N": -1.89, "Si": 1.61, "W": 0.91}}}, "over_the_voids": {"solution_energy_eV": {"count": 6, "mean": {"r²SCAN": 0.18, "PBEsol": 0.03, "RPBE": 0.42}, "r²SCAN's_range": [-0.34, 0.76], "r²SCAN's_standard_error": 0.2, "methods'_agreement_beyond_0.05_eV": {"on_each_member's_sign": {"agree": 5, "disagree": 1}, "on_each_pair's_order": {"agree": 13, "disagree": 0, "too_close_to_tell": 2}}}, "barrier_eV": {"count": 6, "mean": {"r²SCAN": 1.43, "PBEsol": 1.4, "RPBE": 1.28}, "r²SCAN's_range": [1.01, 1.9], "r²SCAN's_standard_error": 0.14, "methods'_agreement_beyond_0.05_eV": {"on_each_member's_sign": {"agree": 6, "disagree": 0}, "on_each_pair's_order": {"agree": 14, "disagree": 1}}}, "top_over_the_element_eV": {"count": 6, "mean": {"r²SCAN": 1.62, "PBEsol": 1.43, "RPBE": 1.7}, "r²SCAN's_range": [0.95, 2.45], "r²SCAN's_standard_error": 0.24, "methods'_agreement_beyond_0.05_eV": {"on_each_member's_sign": {"agree": 6, "disagree": 0}, "on_each_pair's_order": {"agree": 14, "disagree": 0, "too_close_to_tell": 1}}}}, "voids": [{"cell": 1, "solution_energy_eV": {"r²SCAN": 0.76, "PBEsol": 0.53, "RPBE": 0.97}, "barrier_eV": {"r²SCAN": 1.7, "PBEsol": 1.66, "RPBE": 1.5}, "top_over_the_element_eV": {"r²SCAN": 2.45, "PBEsol": 2.18, "RPBE": 2.47}, "end_over_start_eV": {"r²SCAN": 1.62, "PBEsol": 1.6, "RPBE": 1.48}, "log10_of_the_hop's_rate_per_s": {"100 °C": {"r²SCAN": -10.0, "PBEsol": -9.5, "RPBE": -7.4, "spread": 2.6}, "400 °C": {"r²SCAN": 0.5, "PBEsol": 0.8, "RPBE": 1.9, "spread": 1.4}}, "host_settled_in_another_run_by_eV": {"r²SCAN": 1.18}, "in_r²SCAN": {"start's_distance_from_the_void_Å": 0.9, "at_the_start": {"neighbours": {"N": {"count": 2, "shortest_Å": 1.98, "mean_Å": 2.07}, "Si": {"count": 2, "shortest_Å": 2.53, "mean_Å": 2.56}, "W": {"count": 2, "shortest_Å": 2.75, "mean_Å": 2.79}}, "charge_e": 0.78, "volume_Å³": 12.8, "moment_μB": 0.0, "atoms_near": "N 0.52 0.53 -1.84; N 1.55 0.81 1.27; Si 0.08 1.82 1.76; Si -2.31 -1.10 0.44; N -1.20 -2.46 0.07; W -1.50 0.90 -2.13; W -2.17 1.22 1.35; N -2.43 1.95 -0.61; Si 3.03 0.95 0.25; N 0.54 -1.31 2.94; Si 1.86 -0.23 2.70; W -0.88 3.16 -0.37; N -1.60 -1.28 -2.61; Si -1.11 -2.72 -1.70; Si 1.49 -0.09 -3.07; N 3.33 -0.75 -0.12; N 0.58 -2.95 -1.79"}, "host_atoms_displaced_over_1_Å_at_the_start": {"Si": 1, "W": 2}, "rise_in_the_cell's_pressure_on_insertion_GPa": 0.48, "estimated_change_at_a_relaxed_volume_eV": {"solution_energy": -0.07, "barrier": -0.3}, "at_the_top": {"neighbours": {"N": {"count": 2, "shortest_Å": 1.82, "mean_Å": 1.98}, "Si": {"count": 2, "shortest_Å": 2.23, "mean_Å": 2.44}, "W": {"count": 4, "shortest_Å": 2.54, "mean_Å": 2.71}}, "charge_e": 0.43, "volume_Å³": 11.4, "moment_μB": 0.0, "atoms_near": "N -0.68 -1.06 -1.32; N -0.22 2.02 -0.62; Si 1.88 -0.59 1.05; N 0.57 -0.71 2.37; W 0.50 1.78 1.74; W -0.77 0.93 -2.31; N 2.51 -0.30 -0.66; W -2.03 1.61 0.35; Si -1.05 -0.04 2.43; Si 0.39 -1.68 -2.44; W -2.65 -0.70 -1.37; N 2.15 -2.32 0.64; N 0.91 -0.19 -3.22; Si 2.77 -1.96 -0.94; N 2.21 2.45 -1.37; N -3.56 0.37 0.11"}, "moving_most_across_the_top": "the guest", "at_the_end": {"neighbours": {"N": {"count": 3, "shortest_Å": 1.91, "mean_Å": 1.99}, "Si": {"count": 1, "shortest_Å": 2.2, "mean_Å": 2.2}, "W": {"count": 3, "shortest_Å": 2.52, "mean_Å": 2.66}}, "charge_e": 0.55, "volume_Å³": 10.5, "moment_μB": 0.0}, "jump_Å": 2.68, "neighbours_left_behind": 5, "other_atoms_that_moved_over_1_Å": [], "band": [[0.0, 0.0], [0.4, 0.21], [0.7, 0.69], [1.1, 1.17], [1.6, 1.57], [2.1, 1.7], [2.7, 1.62]], "other_bands'_tops_eV": ["1.70", "1.75", "1.75", "1.75", "1.98 (unfinished)", "2.88 (unfinished)"], "moved_with_spin": false, "rise_in_the_cell's_pressure_from_start_to_top_GPa": 1.61}}, {"cell": 1, "solution_energy_eV": {"r²SCAN": -0.33, "PBEsol": -0.38, "RPBE": -0.06}, "barrier_eV": {"r²SCAN": 1.28, "PBEsol": 1.19, "RPBE": 1.07}, "top_over_the_element_eV": {"r²SCAN": 0.95, "PBEsol": 0.81, "RPBE": 1.01}, "end_over_start_eV": {"r²SCAN": 1.09, "PBEsol": 0.99, "RPBE": 0.91}, "log10_of_the_hop's_rate_per_s": {"100 °C": {"r²SCAN": -4.4, "PBEsol": -3.1, "RPBE": -1.5, "spread": 2.9}, "400 °C": {"r²SCAN": 3.6, "PBEsol": 4.3, "RPBE": 5.2, "spread": 1.6}}, "host_settled_by_eV": {"r²SCAN": 0.08}, "in_r²SCAN": {"start's_distance_from_the_void_Å": 1.7, "at_the_start": {"neighbours": {"N": {"count": 2, "shortest_Å": 2.01, "mean_Å": 2.12}, "Si": {"count": 2, "shortest_Å": 2.5, "mean_Å": 2.63}, "W": {"count": 1, "shortest_Å": 2.68, "mean_Å": 2.68}}, "charge_e": 0.49, "volume_Å³": 15.0, "moment_μB": 0.0, "atoms_near": "N -0.36 0.70 1.85; N 0.91 -1.88 0.77; Si 1.43 0.81 -1.88; W -1.36 -0.62 -2.23; Si 1.02 -2.34 -1.05; Si -1.88 -0.13 2.21; Si 0.12 2.38 1.89; Si 2.32 -1.30 1.60; N -0.44 3.06 0.37; N 3.16 -0.41 0.33; N -1.50 -1.87 2.24; N -1.51 1.53 -2.59; Si -0.10 -2.90 1.71; N -3.27 0.06 -1.31"}, "host_atoms_displaced_over_1_Å_at_the_start": {"N": 1}, "rise_in_the_cell's_pressure_on_insertion_GPa": 0.43, "estimated_change_at_a_relaxed_volume_eV": {"solution_energy": -0.03, "barrier": -0.09}, "at_the_top": {"neighbours": {"N": {"count": 1, "shortest_Å": 2.17, "mean_Å": 2.17}, "Si": {"count": 3, "shortest_Å": 2.62, "mean_Å": 2.63}, "W": {"count": 2, "shortest_Å": 2.49, "mean_Å": 2.82}}, "charge_e": 0.43, "volume_Å³": 14.9, "moment_μB": 0.0, "atoms_near": "N 1.94 -0.64 0.72; N -0.19 -0.41 2.36; W -0.50 0.76 -2.32; N -1.70 -1.93 0.38; Si 1.03 -1.62 1.78; Si 2.15 -1.11 -1.06; Si -0.85 1.23 2.17; N 0.64 2.10 1.89; N -1.74 -0.99 -2.22; N -2.45 1.07 1.57; N -2.38 1.43 -1.42; W 0.18 -1.90 -2.50; Si -3.20 1.11 0.02; N 0.77 -3.15 1.00; Si -2.79 -1.69 -0.99; Si -0.89 -3.43 0.36"}, "moving_most_across_the_top": "the guest", "at_the_end": {"neighbours": {"N": {"count": 1, "shortest_Å": 2.02, "mean_Å": 2.02}, "Si": {"count": 1, "shortest_Å": 2.64, "mean_Å": 2.64}, "W": {"count": 2, "shortest_Å": 2.52, "mean_Å": 2.73}}, "charge_e": 0.52, "volume_Å³": 13.5, "moment_μB": 0.0}, "jump_Å": 2.32, "neighbours_left_behind": 4, "other_atoms_that_moved_over_1_Å": [], "band": [[0.0, 0.0], [0.0, 0.01], [0.1, -0.03], [0.6, 0.28], [1.1, 0.93], [1.7, 1.25], [2.1, 1.12], [2.3, 1.04]], "band's_warnings": ["neb_end_point"], "other_bands'_tops_eV": ["1.30", "4.15 (unfinished)"], "moved_with_spin": false, "rise_in_the_cell's_pressure_from_start_to_top_GPa": 0.95}}, {"cell": 2, "solution_energy_eV": {"r²SCAN": -0.07, "PBEsol": -0.08, "RPBE": 0.2}, "barrier_eV": {"r²SCAN": 1.14, "PBEsol": 1.03, "RPBE": 0.91}, "top_over_the_element_eV": {"r²SCAN": 1.07, "PBEsol": 0.94, "RPBE": 1.12}, "end_over_start_eV": {"r²SCAN": 1.05, "PBEsol": 0.92, "RPBE": 0.84}, "log10_of_the_hop's_rate_per_s": {"100 °C": {"r²SCAN": -2.5, "PBEsol": -1.0, "RPBE": 0.6, "spread": 3.1}, "400 °C": {"r²SCAN": 4.6, "PBEsol": 5.5, "RPBE": 6.3, "spread": 1.7}}, "in_r²SCAN": {"start's_distance_from_the_void_Å": 0.7, "at_the_start": {"neighbours": {"N": {"count": 2, "shortest_Å": 1.95, "mean_Å": 2.01}, "Si": {"count": 1, "shortest_Å": 2.41, "mean_Å": 2.41}, "W": {"count": 1, "shortest_Å": 3.24, "mean_Å": 3.24}}, "charge_e": 0.92, "volume_Å³": 12.6, "moment_μB": 0.0, "cell's_moment_μB": 0.6, "atoms_near": "N -0.29 0.53 -1.86; N 1.07 0.54 1.68; Si -0.34 -2.35 0.37; N 0.02 2.74 -0.31; Si 0.44 -0.81 2.71; N -2.94 -0.57 0.18; Si 0.53 -0.57 -2.91; Si 2.69 -0.42 1.30; N 2.07 -0.84 -2.17; Si -1.78 1.27 -2.37; W 0.94 2.34 -2.02; N -2.09 2.10 1.50; Si -3.10 1.13 0.50; Si -0.78 3.10 1.15; Si 1.63 2.22 2.08; N -1.23 -0.95 3.09"}, "host_atoms_displaced_over_1_Å_at_the_start": {}, "rise_in_the_cell's_pressure_on_insertion_GPa": 0.16, "estimated_change_at_a_relaxed_volume_eV": {"solution_energy": 0.0, "barrier": -0.05}, "at_the_top": {"neighbours": {"N": {"count": 1, "shortest_Å": 2.2, "mean_Å": 2.2}, "Si": {"count": 3, "shortest_Å": 2.3, "mean_Å": 2.52}, "W": {"count": 4, "shortest_Å": 2.53, "mean_Å": 2.81}}, "charge_e": 0.37, "volume_Å³": 12.3, "moment_μB": 0.0, "cell's_moment_μB": 0.5, "atoms_near": "N -1.71 -0.67 1.22; Si 1.64 -0.27 1.59; N -1.10 1.67 1.30; N 1.46 0.28 -2.00; Si -2.35 0.75 0.38; W -0.71 0.32 -2.41; W 2.14 -1.23 -0.65; Si -1.03 0.34 2.54; N -2.49 0.49 -1.30; W 0.33 -2.51 1.72; W 0.03 -2.72 -1.51; N -1.15 -3.08 0.14; N 1.58 2.81 -0.76; N -0.86 2.43 -2.20; Si 2.39 1.71 -1.77; N -1.58 -1.79 -2.46; Si -2.29 -2.32 1.18"}, "moving_most_across_the_top": "the guest", "at_the_end": {"neighbours": {"N": {"count": 1, "shortest_Å": 2.04, "mean_Å": 2.04}, "Si": {"count": 2, "shortest_Å": 2.36, "mean_Å": 2.47}, "W": {"count": 4, "shortest_Å": 2.51, "mean_Å": 2.64}}, "charge_e": 0.28, "volume_Å³": 12.0, "moment_μB": 0.0, "cell's_moment_μB": 0.6}, "jump_Å": 3.62, "neighbours_left_behind": 3, "other_atoms_that_moved_over_1_Å": [], "band": [[0.0, 0.0], [0.5, 0.15], [1.2, 0.14], [1.7, 0.16], [2.2, 0.35], [2.7, 0.91], [3.2, 1.13], [3.6, 1.04]], "other_bands'_tops_eV": ["1.42", "1.42 (unfinished)", "2.86 (unfinished)", "3.17 (unfinished)"], "proposed_paths_that_gave_no_band": 1, "moved_with_spin": false, "rise_in_the_cell's_pressure_from_start_to_top_GPa": 1.17}}, {"cell": 2, "solution_energy_eV": {"r²SCAN": -0.34, "PBEsol": -0.57, "RPBE": -0.13}, "barrier_eV": {"r²SCAN": 1.9, "PBEsol": 2.01, "RPBE": 1.8}, "top_over_the_element_eV": {"r²SCAN": 1.56, "PBEsol": 1.44, "RPBE": 1.67}, "end_over_start_eV": {"r²SCAN": 1.78, "PBEsol": 1.94, "RPBE": 1.7}, "log10_of_the_hop's_rate_per_s": {"100 °C": {"r²SCAN": -12.8, "PBEsol": -14.3, "RPBE": -11.4, "spread": 2.9}, "400 °C": {"r²SCAN": -1.1, "PBEsol": -1.9, "RPBE": -0.3, "spread": 1.6}}, "in_r²SCAN": {"start's_distance_from_the_void_Å": 1.0, "at_the_start": {"neighbours": {"N": {"count": 2, "shortest_Å": 2.06, "mean_Å": 2.2}, "Si": {"count": 1, "shortest_Å": 2.52, "mean_Å": 2.52}, "W": {"count": 5, "shortest_Å": 2.58, "mean_Å": 2.79}}, "charge_e": 0.41, "volume_Å³": 12.4, "moment_μB": 0.0, "atoms_near": "N -0.78 1.25 1.44; N -1.70 -0.46 -1.55; Si -1.22 1.28 -1.80; W 1.60 -1.32 -1.53; W 0.07 -2.49 1.13; N 1.34 -1.26 2.12; W 1.23 1.81 -1.79; W 0.32 0.23 2.86; W -0.95 -2.42 -1.33; N 1.31 2.66 0.05; Si -2.43 1.48 0.87; N -2.29 2.15 -0.71; W 2.73 -1.74 0.71; N -3.37 0.04 0.75; W 0.29 2.98 1.75; N 2.09 0.24 -2.84"}, "host_atoms_displaced_over_1_Å_at_the_start": {}, "rise_in_the_cell's_pressure_on_insertion_GPa": 0.54, "estimated_change_at_a_relaxed_volume_eV": {"solution_energy": -0.01, "barrier": -0.03}, "at_the_top": {"neighbours": {"N": {"count": 2, "shortest_Å": 1.95, "mean_Å": 2.15}, "W": {"count": 5, "shortest_Å": 2.5, "mean_Å": 2.64}}, "charge_e": 0.4, "volume_Å³": 11.9, "moment_μB": 0.0, "atoms_near": "N -0.42 -1.78 0.65; N 2.33 -0.32 -0.02; W 1.72 1.38 -1.17; N 1.14 0.37 2.22; W -1.38 2.18 -0.01; W -2.07 -0.77 1.42; W 1.13 -2.26 -0.79; N -2.61 0.61 0.10; W 0.00 1.99 2.03; N -0.06 2.46 -1.50; Si 2.67 -0.10 1.64; W -0.08 -1.70 -2.94; W -0.19 1.36 -3.19; W -1.78 -3.02 -0.22"}, "moving_most_across_the_top": "the guest", "at_the_end": {"neighbours": {"N": {"count": 3, "shortest_Å": 1.97, "mean_Å": 2.09}, "W": {"count": 6, "shortest_Å": 2.55, "mean_Å": 2.74}}, "charge_e": 0.5, "volume_Å³": 11.3, "moment_μB": 0.0}, "jump_Å": 2.58, "neighbours_left_behind": 7, "other_atoms_that_moved_over_1_Å": ["W 1.1"], "band": [[0.0, 0.0], [0.1, 0.51], [0.1, 0.7], [0.2, 0.73], [0.8, 0.81], [1.5, 1.4], [2.1, 1.8], [2.6, 1.71]], "other_bands'_tops_eV": ["3.16 (unfinished)", "3.19 (unfinished)", "6.26 (unfinished)"], "moved_with_spin": false, "rise_in_the_cell's_pressure_from_start_to_top_GPa": 0.72}}, {"cell": 3, "doubts": ["Some of these results are doubtful; see the notes after them."], "solution_energy_eV": {"PBEsol": 0.37, "RPBE": 0.84}, "barrier_eV": {"r²SCAN": 1.57, "PBEsol": 1.5, "RPBE": 1.41}, "top_over_the_element_eV": {"r²SCAN": 2.09, "PBEsol": 1.88, "RPBE": 2.25}, "end_over_start_eV": {"r²SCAN": 1.18, "PBEsol": 1.15, "RPBE": 1.07}, "log10_of_the_hop's_rate_per_s": {"100 °C": {"r²SCAN": -8.3, "PBEsol": -7.4, "RPBE": -6.1, "spread": 2.2}, "400 °C": {"r²SCAN": 1.4, "PBEsol": 1.9, "RPBE": 2.6, "spread": 1.2}}, "host_settled_by_eV": {"r²SCAN": 0.65}, "in_r²SCAN": {"start's_distance_from_the_void_Å": 0.7, "at_the_start": {"neighbours": {"N": {"count": 3, "shortest_Å": 1.94, "mean_Å": 2.03}, "W": {"count": 2, "shortest_Å": 2.76, "mean_Å": 2.96}}, "charge_e": 1.1, "volume_Å³": 11.3, "moment_μB": 0.0, "atoms_near": "N -0.18 -0.23 1.92; N 1.02 -0.68 -1.66; N -0.69 1.93 -0.32; N -2.57 -0.12 -0.21; W 2.47 0.46 -1.14; Si 0.87 2.47 -1.01; Si -2.22 1.44 -1.08; Si -1.15 -1.64 2.12; N 2.89 0.41 1.00; N -1.49 -2.62 0.70; Si -1.10 2.67 1.29; W 1.66 0.13 2.70; Si -2.68 -1.83 -0.34; Si 1.30 -2.41 -1.81; N -2.33 1.60 1.90; N 1.71 -2.10 2.21; Si -3.25 0.23 1.43"}, "host_atoms_displaced_over_1_Å_at_the_start": {}, "rise_in_the_cell's_pressure_on_insertion_GPa": 0.3, "estimated_change_at_a_relaxed_volume_eV": {"solution_energy": -0.01, "barrier": -0.01}, "at_the_top": {"neighbours": {"N": {"count": 3, "shortest_Å": 1.94, "mean_Å": 2.19}, "Si": {"count": 2, "shortest_Å": 2.5, "mean_Å": 2.56}}, "charge_e": 1.05, "volume_Å³": 12.3, "moment_μB": 0.0, "atoms_near": "N 1.78 0.26 -0.73; N 0.44 -2.16 -0.49; N -2.01 0.87 0.89; Si -2.21 -0.84 0.82; N -0.93 -1.57 1.81; Si 2.00 -1.50 -0.76; N -2.27 -1.35 -0.82; N -0.66 -0.02 -2.71; Si -1.61 2.48 0.07; N -0.11 2.94 0.81; Si -2.23 -0.53 -2.34; N 0.41 0.81 3.16; Si -0.55 -0.60 3.23; Si -0.49 1.65 -2.86; N -1.47 2.57 -1.69; W 3.09 1.48 -0.07; W -1.13 -3.01 -1.48; W 0.24 -3.34 1.24"}, "moving_most_across_the_top": "the guest", "at_the_end": {"neighbours": {"N": {"count": 3, "shortest_Å": 1.94, "mean_Å": 1.99}, "Si": {"count": 3, "shortest_Å": 2.51, "mean_Å": 2.65}, "W": {"count": 1, "shortest_Å": 3.03, "mean_Å": 3.03}}, "charge_e": 1.09, "volume_Å³": 11.3, "moment_μB": 0.0}, "jump_Å": 2.43, "neighbours_left_behind": 4, "other_atoms_that_moved_over_1_Å": [], "band": [[0.0, 0.0], [0.4, 0.21], [0.8, 0.85], [1.2, 1.4], [1.6, 1.61], [2.0, 1.37], [2.4, 1.23]], "other_bands'_tops_eV": ["1.61", "3.73", "0.79 (to no well)", "2.45 (unfinished)", "3.27 (unfinished)", "3.73 (unfinished)"], "moved_with_spin": false, "rise_in_the_cell's_pressure_from_start_to_top_GPa": 0.27}, "notes_on_the_results": {"doubts": ["The host settled by 0.7 eV around this guest, so its cell is no longer quite the one that other guests met."]}}, {"cell": 3, "doubts": ["Some of these results are doubtful; see the notes after them."], "solution_energy_eV": {"r²SCAN": 0.57, "PBEsol": 0.3, "RPBE": 0.7}, "barrier_eV": {"r²SCAN": 1.01, "PBEsol": 1.04, "RPBE": 0.99}, "top_over_the_element_eV": {"r²SCAN": 1.58, "PBEsol": 1.34, "RPBE": 1.69}, "end_over_start_eV": {"r²SCAN": 0.73, "PBEsol": 0.87, "RPBE": 0.77}, "log10_of_the_hop's_rate_per_s": {"100 °C": {"r²SCAN": -0.8, "PBEsol": -1.1, "RPBE": -0.5, "spread": 0.6}, "400 °C": {"r²SCAN": 5.6, "PBEsol": 5.4, "RPBE": 5.7, "spread": 0.3}}, "host_settled_by_eV": {"r²SCAN": 0.94}, "in_r²SCAN": {"start's_distance_from_the_void_Å": 0.6, "at_the_start": {"neighbours": {"N": {"count": 2, "shortest_Å": 2.06, "mean_Å": 2.06}, "Si": {"count": 2, "shortest_Å": 2.55, "mean_Å": 2.57}, "W": {"count": 4, "shortest_Å": 2.58, "mean_Å": 2.7}}, "charge_e": 0.53, "volume_Å³": 11.1, "moment_μB": 0.0, "atoms_near": "N -0.85 1.80 0.52; N 0.69 -0.02 1.95; Si -0.38 -2.30 -1.02; W 1.70 -1.19 -1.53; Si 0.62 1.24 -2.20; W 2.10 -1.21 1.11; N -1.13 1.24 -2.16; W -1.11 0.79 2.42; N -1.71 -2.19 0.02; W -2.49 1.16 -0.49; Si -2.38 -0.97 1.10; Si 0.55 2.77 0.33; N 1.23 2.59 -1.29; N 0.77 -2.60 1.86; N 1.73 2.46 1.48; Si 0.28 -1.53 3.18; N -3.04 -0.50 -1.85"}, "host_atoms_displaced_over_1_Å_at_the_start": {}, "rise_in_the_cell's_pressure_on_insertion_GPa": 0.96, "estimated_change_at_a_relaxed_volume_eV": {"solution_energy": -0.02, "barrier": 0.0}, "at_the_top": {"neighbours": {"N": {"count": 3, "shortest_Å": 2.08, "mean_Å": 2.19}, "Si": {"count": 3, "shortest_Å": 2.39, "mean_Å": 2.47}, "W": {"count": 4, "shortest_Å": 2.47, "mean_Å": 2.88}}, "charge_e": 0.61, "volume_Å³": 10.6, "moment_μB": 0.0, "atoms_near": "N 0.27 1.63 1.27; N -0.73 -0.84 1.83; N -0.29 1.90 -1.37; Si -1.00 2.16 0.25; W 0.72 -2.12 1.04; Si -0.80 0.51 -2.32; Si 2.35 -0.66 -0.65; N -2.30 1.09 0.46; W 0.39 -1.96 -1.64; W 2.15 1.68 -1.74; W 0.14 0.66 3.16; Si 1.91 2.27 1.36; W -2.49 0.03 2.22; N -2.53 0.44 -2.21; Si -1.70 -2.92 -1.07"}, "moving_most_across_the_top": "the guest", "at_the_end": {"neighbours": {"N": {"count": 1, "shortest_Å": 1.99, "mean_Å": 1.99}, "Si": {"count": 3, "shortest_Å": 2.32, "mean_Å": 2.54}, "W": {"count": 6, "shortest_Å": 2.51, "mean_Å": 2.82}}, "charge_e": 0.37, "volume_Å³": 11.0, "moment_μB": 0.0}, "jump_Å": 2.75, "neighbours_left_behind": 6, "other_atoms_that_moved_over_1_Å": [], "band": [[0.0, 0.0], [0.5, 0.3], [1.1, 0.83], [1.6, 1.0], [2.1, 0.96], [2.5, 0.88], [2.8, 0.79]], "other_bands'_tops_eV": ["1.01", "2.40 (unfinished)", "2.50 (unfinished)", "2.55 (unfinished)"], "moved_with_spin": false, "rise_in_the_cell's_pressure_from_start_to_top_GPa": 0.06}, "notes_on_the_results": {"doubts": ["The host settled by 0.9 eV around this guest, so its cell is no longer quite the one that other guests met."]}}], "run_times": ["a search for paths on the learned potential PET-MAD-S 1.6 (113 atoms): 2,745 s on 16 vCPUs (AMD EPYC).", "r²SCAN relaxations and elastic bands in our DFT code, for a guest in a void, 20 runs (113 atoms): 23 to 150 s each on one H100.", "searches for saddles and their ends with a learned potential, and not DFT, 9 runs (113 atoms): 23 to 92 s each on one shared H100.", "a search for paths on the learned potential PET-MAD-S 1.6, 3 runs (113 atoms): 839 to 2,471 s each on 4 vCPUs (AMD EPYC, Intel Xeon).", "searches for lower electronic states, and single points in r²SCAN, PBEsol and RPBE, in our DFT code, 11 runs (112 to 113 atoms): 30 to 138 s each on one H100.", "r²SCAN relaxation of an element's crystal in our DFT code (2 atoms): 9 s on 8 vCPUs (AMD EPYC).", "PBEsol relaxation of an element's crystal in our DFT code (2 atoms): 6 s on 8 vCPUs (AMD EPYC).", "RPBE relaxation of an element's crystal in our DFT code (2 atoms): 7 s on 8 vCPUs (AMD EPYC).", "searches for lower electronic states, and single points in r²SCAN, PBEsol and RPBE, in our DFT code, 2 runs (112 atoms): 32 s each on one H200."]}